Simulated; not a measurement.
{"formula": "MnAl2Cl8", "space_group": "C2/c", "property": "relaxed structure and formation energy", "method": {"name": "r²SCAN+U+rVV10 (U = 1.7 eV on Mn)", "program": "dft", "known_error": "On oxides and halides with a U in our tests, it missed measured formation enthalpies by 0.03 eV per atom and volumes by 2% on average. Its competing phases and elements may have used any of our builds. Put on one zero, their energies agreed within 0.13 meV per atom in nine of ten, but about one magnetic run in fifty ended in another state."}, "notes": ["A learned potential took the relaxation's first steps, and DFT finished it. No distortion of lower symmetry was looked for, except any that an order of spins or orbitals brings, so the crystal may be unstable against one.", "The hull is built from a list of measured and predicted phases of these elements, in the same method. Most of those were relaxed by a learned potential and then loosely by DFT, which in a few left the potential's cell as it was.", "The energies of the metals with a U, and of O₂, F₂ and Cl₂, each have a shift that is fitted to measured formation enthalpies.", "A label such as Cl1 counts that element's sites, in the structure's order.", "The formation energy is relative to Mn's fitted energy, fcc Al and Cl₂'s fitted energy.", "Our list of phases has no other structure of this formula, so none was compared.", "In our tests on five chlorides and bromides, the gap in r²SCAN with a U was up to 1.5 eV too narrow.", "r²SCAN+U+rVV10 can choose the wrong magnetic order, or give one to a crystal that really has none."], "caution": "Some of these results are doubtful; see the notes after them.", "structure": {"cell": {"a": 16.981, "b": 7.583, "c": 11.672, "beta": 131.75}, "sites": [["Mn", "4e", 0, -0.0165, 0.25], ["Al", "8f", 0.0905, 0.2579, 0.5351], ["Cl", "8f", 0.0696, 0.2288, 0.1837], ["Cl", "8f", 0.0917, 0.2548, 0.7225], ["Cl", "8f", 0.1619, 0.0208, 0.5328], ["Cl", "8f", 0.1633, 0.4894, 0.5482]], "relaxed_in": "r²SCAN+U+rVV10 (U = 1.7 eV on Mn)", "before_relaxation": {"source": "a calculated one from the Alexandria database", "space_group": "C2/c", "cell": {"a": 17.859, "b": 8.755, "c": 11.727, "beta": 128.02}, "sites": [["Mn", "4e", 0, 0.0107, 0.25], ["Al", "8f", 0.0829, 0.2378, 0.5335], ["Cl", "8f", 0.0617, 0.2173, 0.1682], ["Cl", "8f", 0.0845, 0.2059, 0.72], ["Cl", "8f", 0.1475, 0.0388, 0.5095], ["Cl", "8f", 0.1501, 0.4447, 0.5551]]}}, "values": {"formation_energy_eV_per_atom": -1.716, "energy_above_hull_meV_per_atom": 19, "band_gap_eV": 4.72, "gap_is_direct": true, "least_direct_gap_eV": 4.72, "density_g_per_cm3": 2.32, "volume_Å3_per_atom": 25.48, "magnetic_order": "antiferromagnetic", "kind_of_order_is_decided_in_this_method": false, "net_moment_μB_per_formula_unit": 0.0, "dimensions_of_bonding": 1, "is_polar": false, "nearest_neighbours_Å": {"Al–Cl": 2.09, "Mn–Cl": 2.54}, "neighbours": {"Mn": "6 Cl (4 at 2.54 and 2 at 2.58 Å) [MnCl₆ octahedron, angles 81 to 98°]", "Al": "4 Cl (1 at 2.09, 2 at 2.17 and 1 at 2.18 Å) [AlCl₄ tetrahedron, angles 100 to 113°]", "Cl1": "1 Al at 2.17 Å and 1 Mn at 2.58 Å (Al–Cl–Mn 88°)", "Cl2": "1 Al at 2.17 Å and 1 Mn at 2.54 Å (Al–Cl–Mn 123°)", "Cl3": "1 Al at 2.18 Å and 1 Mn at 2.54 Å (Al–Cl–Mn 89°)", "Cl4": "1 Al at 2.09 Å"}, "shortest_distances_of_other_pairs_Å": {"Mn–Al": 3.31}, "lowest_mixture_of_other_formulas": [{"formula": "AlCl3", "space_group": "C2/m", "share_of_atoms": 0.727, "formation_energy_eV_per_atom": -1.772, "structure_is_from": "the Materials Project"}, {"formula": "MnCl2", "space_group": "R-3m", "share_of_atoms": 0.273, "formation_energy_eV_per_atom": -1.635, "structure_is_from": "the Materials Project"}], "energy_above_that_mixture_meV_per_atom": 19}, "notes_on_the_results": {"notes": ["The lowest orders that were compared lie within 1 meV per magnetic atom of each other, so in this method the crystal would order only below about 10 K, if at all, unless other pairs of spins couple more strongly.", "The crystal's relaxation moved far from the starting structure.", "Through its 6 Cl, Mn shares edges with 2 Al, and corners with 2 Al. Through its 4 Cl, Al shares an edge with 1 Mn, and a corner with 1 Mn.", "The strongest bonds, judged by their lengths, form chains, and the shortest contact between those is Cl–Cl at 3.60 Å.", "The magnetic order is undecided, since the lowest states are too close to rank with confidence.", "The gap depends on the order: in r²SCAN+U+rVV10 and on the same k-points, another state, with a net moment of 5.0 μB per formula unit, has a gap that is 0.09 eV narrower.", "Occupations of the d shells' natural orbitals, out of 1 for each spin, with U = 1.7 eV on Mn: Mn, majority 1.00 × 5 and minority 0.10, 0.09, 0.02 × 3.", "The band gap is direct, at Γ."]}, "run_times": {"relaxation_and_ground_state": ["The learned potential PET-OMat, first guess at the structure, which DFT may not use (22 atoms): 7 s on 4 vCPUs (AMD EPYC).", "r²SCAN+U+rVV10 single point, 20 runs (spin-polarised): from 6 s (22 atoms, 18 k-points, light settings) to 44 s (44 atoms, 24 k-points, light settings) on 16 vCPUs, summing to 5.8 min.", "r²SCAN+U+rVV10 relaxation, 4 runs (22 atoms, spin-polarised): from 14 s (18 k-points, 2 steps) to 37 s (16 k-points, 8 steps) on 16 vCPUs (Intel Xeon), summing to 1.9 min.", "r²SCAN+U+rVV10 single point with band energies, 2 runs (22 atoms, 75 k-points, spin-polarised): 31 s (bands at 5 k-points) and 99 s (bands at 46 k-points) on 16 vCPUs (Intel Xeon).", "Together these used 2.6 vCPU-hours."]}}